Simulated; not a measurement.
{"material": "amorphous Sr₀.₆Nd₀.₄O₁.₂ on 4H-SiC", "family": "amorphous insulators on GaN and silicon carbide", "design": {"channel": "4H-SiC", "host": "Sr", "guest": "Nd", "share": 0.4, "nitrogen": 0}, "what": "one periodic stack of amorphous Sr₀.₆Nd₀.₄O₁.₂ and 4H-SiC(0001), with two interfaces", "formula": "Nd16Sr24C120H24O60Si120", "method": "Quenched from the melt with the learned potential PET-MAD, and partly relaxed in r²SCAN (our DFT code) with the channel's inner planes held. The barriers use this stack's line-up, HSE06 edges for the channel, and dielectric-dependent PBE0 edges for the vibrating glass. The channel is two mirrored halves, whose backs are capped with hydrogen and face each other across a gap.", "check_against_measurements": {"summary": "Barriers for holes were compared with 18 photoemission values from three groups, mostly of simple oxides on GaN. A change of insulator within one group's values was 0.63 eV off, against 1.03 eV for predicting no change, but among the metal oxides alone it was hardly better than predicting no change. Barriers for electrons failed the same check (1.6 eV off, no better than no change), and oxynitrides, the interface's own dipole and the other properties are unchecked.", "properties": {"barrier for holes": {"bar": "missed, with an error in a change of 0.63 eV, where 0.5 was allowed and predicting no change gives 1.03", "least_change_taken_as_resolved": "0.65 eV"}}, "failed": {"barrier for electrons": "an error in a change of 1.63 eV, against a bar of 0.50 and 1.60 for predicting no change"}}, "known_limit": "Against 12 measured cases on GaN and SiC, ten of this method's conduction edges were within about 0.8 eV, as often high as low. MgO's was about 3 eV too low, and that of an oxide of Al and Ti 1.5 eV too high. So a change in the barrier for electrons between insulators was no better than predicting none. Where our DFT code holds a lanthanide's 4f shell in the core, it uses pslibrary's PAW files with an added f projector. That projector was set by agreement with VASP, so a repeat in VASP isn't wholly independent.", "caveats": ["The learned potential treated Nd as La. DFT has Nd with its 4f shell in the core, so the edges leave out any 4f levels.", "By our own rule, a cell is partly crystallised if its cations' strongest Bragg peak is over half a perfect crystal's. Glassy ones have 0.15 to 0.4 of it, and some lie between.", "The hybrid's gaps of these glasses can miss those of real films by about 2 eV either way. Silica's is 9.9 eV against a measured 8.9 (Afanas'ev and Stesmans, 2000), and MgO's barriers on GaN are 2.3 eV for holes and 0.1 for electrons, against a measured 1.2 and 2.8 (Supardan and colleagues, 2019)."], "quench_ps": 13.8, "partly_crystallised": false, "strongest_bragg_peak_of_the_cations": 0.405, "barriers_ev": {"electrons": -0.826, "holes": 2.168}, "r2scan_gap_at_one_k_point_ev": 1.769, "largest_force_left_ev_angstrom": 0.126, "structure_from_learned_potential": {"lattice_angstrom": [[9.228, 5.328, 0.0], [-9.228, 5.328, 0.0], [0.0, 0.0, 47.777]], "sites_fractional": [["Si", 0.0008, 0.4997, 0.5743], ["Si", 0.1663, 0.8338, 0.577], ["Si", 0.0025, 0.0049, 0.5748], ["Si", 0.1658, 0.3379, 0.5738], ["Si", 0.3442, 0.6723, 0.5741], ["Si", 0.328, 0.1712, 0.5749], ["Si", 0.4982, 0.4984, 0.5611], ["Si", 0.6712, 0.8324, 0.5738], ["Si", 0.4986, 0.001, 0.5739], ["Si", 0.6632, 0.3345, 0.5747], ["Si", 0.836, 0.6646, 0.5738], ["Si", 0.8311, 0.1658, 0.5778], ["C", 0.1714, 0.6688, 0.5621], ["C", 0.3305, 0.0026, 0.5619], ["C", 0.1658, 0.1711, 0.5604], ["C", 0.3325, 0.5022, 0.5592], ["C", 0.5056, 0.8368, 0.5603], ["C", 0.4972, 0.3305, 0.5593], ["C", 0.6685, 0.6652, 0.5595], ["C", 0.8343, 0.0017, 0.5615], ["C", 0.6668, 0.169, 0.5618], ["C", 0.8331, 0.4986, 0.5606], ["C", 0.0006, 0.8345, 0.5616], ["C", 0.9972, 0.3319, 0.5614], ["Si", 0.1676, 0.6678, 0.5219], ["Si", 0.3318, 0.9999, 0.5219], ["Si", 0.1657, 0.1667, 0.5212], ["Si", 0.3315, 0.5003, 0.5195], ["Si", 0.501, 0.8347, 0.521], ["Si", 0.4994, 0.3309, 0.5196], ["Si", 0.6686, 0.668, 0.5196], ["Si", 0.8336, 0.0013, 0.5218], ["Si", 0.6677, 0.1673, 0.5219], ["Si", 0.8339, 0.4995, 0.5212], ["Si", 0.0009, 0.8337, 0.5217], ["Si", 0.9983, 0.3319, 0.5217], ["C", 0.1667, 0.5, 0.5078], ["C", 0.3333, 0.8333, 0.5078], ["C", 0.1667, 1.0, 0.5078], ["C", 0.3333, 0.3333, 0.5078], ["C", 0.5, 0.6667, 0.5078], ["C", 0.5, 0.1667, 0.5078], ["C", 0.6667, 0.5, 0.5078], ["C", 0.8333, 0.8333, 0.5078], ["C", 0.6667, 1.0, 0.5078], ["C", 0.8333, 0.3333, 0.5078], ["C", 0.0, 0.6667, 0.5078], ["C", 0.0, 0.1667, 0.5078], ["Si", 0.1667, 0.5, 0.4682], ["Si", 0.3333, 0.8333, 0.4682], ["Si", 0.1667, 1.0, 0.4682], ["Si", 0.3333, 0.3333, 0.4682], ["Si", 0.5, 0.6667, 0.4682], ["Si", 0.5, 0.1667, 0.4682], ["Si", 0.6667, 0.5, 0.4682], ["Si", 0.8333, 0.8333, 0.4682], ["Si", 0.6667, 1.0, 0.4682], ["Si", 0.8333, 0.3333, 0.4682], ["Si", 0.0, 0.6667, 0.4682], ["Si", 0.0, 0.1667, 0.4682], ["C", 0.1667, 0.6667, 0.455], ["C", 0.3333, 0.0, 0.455], ["C", 0.1667, 0.1667, 0.455], ["C", 0.3333, 0.5, 0.455], ["C", 0.5, 0.8333, 0.455], ["C", 0.5, 0.3333, 0.455], ["C", 0.6667, 0.6667, 0.455], ["C", 0.8333, 0.0, 0.455], ["C", 0.6667, 0.1667, 0.455], ["C", 0.8333, 0.5, 0.455], ["C", 0.0, 0.8333, 0.455], ["C", 0.0, 0.3333, 0.455], ["Si", 0.1667, 0.6667, 0.4155], ["Si", 0.3333, 0.0, 0.4155], ["Si", 0.1667, 0.1667, 0.4155], ["Si", 0.3333, 0.5, 0.4155], ["Si", 0.5, 0.8333, 0.4155], ["Si", 0.5, 0.3333, 0.4155], ["Si", 0.6667, 0.6667, 0.4155], ["Si", 0.8333, 0.0, 0.4155], ["Si", 0.6667, 0.1667, 0.4155], ["Si", 0.8333, 0.5, 0.4155], ["Si", 0.0, 0.8333, 0.4155], ["Si", 0.0, 0.3333, 0.4155], ["C", 1.0, 0.5, 0.4024], ["C", 0.1667, 0.8333, 0.4024], ["C", 0.0, 0.0, 0.4024], ["C", 0.1667, 0.3333, 0.4024], ["C", 0.3333, 0.6667, 0.4024], ["C", 0.3333, 0.1667, 0.4024], ["C", 0.5, 0.5, 0.4024], ["C", 0.6667, 0.8333, 0.4024], ["C", 0.5, 1.0, 0.4024], ["C", 0.6667, 0.3333, 0.4024], ["C", 0.8333, 0.6667, 0.4024], ["C", 0.8333, 0.1667, 0.4024], ["Si", 1.0, 0.5, 0.3628], ["Si", 0.1667, 0.8333, 0.3628], ["Si", 0.0, 0.0, 0.3628], ["Si", 0.1667, 0.3333, 0.3628], ["Si", 0.3333, 0.6667, 0.3628], ["Si", 0.3333, 0.1667, 0.3628], ["Si", 0.5, 0.5, 0.3628], ["Si", 0.6667, 0.8333, 0.3628], ["Si", 0.5, 1.0, 0.3628], ["Si", 0.6667, 0.3333, 0.3628], ["Si", 0.8333, 0.6667, 0.3628], ["Si", 0.8333, 0.1667, 0.3628], ["C", 0.1667, 0.6667, 0.3496], ["C", 0.3333, 0.0, 0.3496], ["C", 0.1667, 0.1667, 0.3496], ["C", 0.3333, 0.5, 0.3496], ["C", 0.5, 0.8333, 0.3496], ["C", 0.5, 0.3333, 0.3496], ["C", 0.6667, 0.6667, 0.3496], ["C", 0.8333, 0.0, 0.3496], ["C", 0.6667, 0.1667, 0.3496], ["C", 0.8333, 0.5, 0.3496], ["C", 0.0, 0.8333, 0.3496], ["C", 0.0, 0.3333, 0.3496], ["H", 0.1667, 0.6667, 0.3272], ["H", 0.3333, 0.0, 0.3272], ["H", 0.1667, 0.1667, 0.3272], ["H", 0.3333, 0.5, 0.3272], ["H", 0.5, 0.8333, 0.3272], ["H", 0.5, 0.3333, 0.3272], ["H", 0.6667, 0.6667, 0.3272], ["H", 0.8333, 0.0, 0.3272], ["H", 0.6667, 0.1667, 0.3272], ["H", 0.8333, 0.5, 0.3272], ["H", 0.0, 0.8333, 0.3272], ["H", 0.0, 0.3333, 0.3272], ["Si", 0.9985, 0.504, 0.9997], ["Si", 0.1678, 0.8377, 0.9976], ["Si", 0.0004, 0.0002, 0.9994], ["Si", 0.1653, 0.3371, 0.9998], ["Si", 0.3305, 0.668, 0.9993], ["Si", 0.3354, 0.1689, 0.0034], ["Si", 0.4963, 0.5016, 0.999], ["Si", 0.6642, 0.8334, 0.9994], ["Si", 0.5034, 0.0041, 0.9988], ["Si", 0.6681, 0.3366, 0.0008], ["Si", 0.8315, 0.6671, 0.9989], ["Si", 0.8362, 0.1674, 0.9987], ["C", 0.1662, 0.6708, 0.0126], ["C", 0.3345, 0.0008, 0.013], ["C", 0.1659, 0.169, 0.013], ["C", 0.3318, 0.5018, 0.0131], ["C", 0.4986, 0.8346, 0.0127], ["C", 0.5008, 0.3377, 0.0136], ["C", 0.6643, 0.6666, 0.0126], ["C", 0.8334, 0.9998, 0.0127], ["C", 0.6696, 0.169, 0.0129], ["C", 0.833, 0.5031, 0.0137], ["C", 0.0002, 0.8342, 0.0123], ["C", 0.9993, 0.3356, 0.0129], ["Si", 0.1666, 0.6678, 0.0521], ["Si", 0.3334, 0.9996, 0.0526], ["Si", 0.1665, 0.167, 0.0528], ["Si", 0.3332, 0.5006, 0.0525], ["Si", 0.4997, 0.8335, 0.0522], ["Si", 0.5001, 0.3342, 0.053], ["Si", 0.6662, 0.6666, 0.0522], ["Si", 0.8331, 0.9998, 0.0523], ["Si", 0.6676, 0.1669, 0.0523], ["Si", 0.8336, 0.5008, 0.0527], ["Si", 0.9999, 0.833, 0.0521], ["Si", 0.9997, 0.3337, 0.0524], ["C", 0.1667, 0.5, 0.0658], ["C", 0.3333, 0.8333, 0.0658], ["C", 0.1667, 1.0, 0.0658], ["C", 0.3333, 0.3333, 0.0658], ["C", 0.5, 0.6667, 0.0658], ["C", 0.5, 0.1667, 0.0658], ["C", 0.6667, 0.5, 0.0658], ["C", 0.8333, 0.8333, 0.0658], ["C", 0.6667, 1.0, 0.0658], ["C", 0.8333, 0.3333, 0.0658], ["C", 0.0, 0.6667, 0.0658], ["C", 0.0, 0.1667, 0.0658], ["Si", 0.1667, 0.5, 0.1054], ["Si", 0.3333, 0.8333, 0.1054], ["Si", 0.1667, 1.0, 0.1054], ["Si", 0.3333, 0.3333, 0.1054], ["Si", 0.5, 0.6667, 0.1054], ["Si", 0.5, 0.1667, 0.1054], ["Si", 0.6667, 0.5, 0.1054], ["Si", 0.8333, 0.8333, 0.1054], ["Si", 0.6667, 1.0, 0.1054], ["Si", 0.8333, 0.3333, 0.1054], ["Si", 0.0, 0.6667, 0.1054], ["Si", 0.0, 0.1667, 0.1054], ["C", 0.1667, 0.6667, 0.1186], ["C", 0.3333, 0.0, 0.1186], ["C", 0.1667, 0.1667, 0.1186], ["C", 0.3333, 0.5, 0.1186], ["C", 0.5, 0.8333, 0.1186], ["C", 0.5, 0.3333, 0.1186], ["C", 0.6667, 0.6667, 0.1186], ["C", 0.8333, 0.0, 0.1186], ["C", 0.6667, 0.1667, 0.1186], ["C", 0.8333, 0.5, 0.1186], ["C", 0.0, 0.8333, 0.1186], ["C", 0.0, 0.3333, 0.1186], ["Si", 0.1667, 0.6667, 0.1581], ["Si", 0.3333, 0.0, 0.1581], ["Si", 0.1667, 0.1667, 0.1581], ["Si", 0.3333, 0.5, 0.1581], ["Si", 0.5, 0.8333, 0.1581], ["Si", 0.5, 0.3333, 0.1581], ["Si", 0.6667, 0.6667, 0.1581], ["Si", 0.8333, 0.0, 0.1581], ["Si", 0.6667, 0.1667, 0.1581], ["Si", 0.8333, 0.5, 0.1581], ["Si", 0.0, 0.8333, 0.1581], ["Si", 0.0, 0.3333, 0.1581], ["C", 1.0, 0.5, 0.1712], ["C", 0.1667, 0.8333, 0.1712], ["C", 0.0, 0.0, 0.1712], ["C", 0.1667, 0.3333, 0.1712], ["C", 0.3333, 0.6667, 0.1712], ["C", 0.3333, 0.1667, 0.1712], ["C", 0.5, 0.5, 0.1712], ["C", 0.6667, 0.8333, 0.1712], ["C", 0.5, 1.0, 0.1712], ["C", 0.6667, 0.3333, 0.1712], ["C", 0.8333, 0.6667, 0.1712], ["C", 0.8333, 0.1667, 0.1712], ["Si", 1.0, 0.5, 0.2108], ["Si", 0.1667, 0.8333, 0.2108], ["Si", 0.0, 0.0, 0.2108], ["Si", 0.1667, 0.3333, 0.2108], ["Si", 0.3333, 0.6667, 0.2108], ["Si", 0.3333, 0.1667, 0.2108], ["Si", 0.5, 0.5, 0.2108], ["Si", 0.6667, 0.8333, 0.2108], ["Si", 0.5, 1.0, 0.2108], ["Si", 0.6667, 0.3333, 0.2108], ["Si", 0.8333, 0.6667, 0.2108], ["Si", 0.8333, 0.1667, 0.2108], ["C", 0.1667, 0.6667, 0.224], ["C", 0.3333, 0.0, 0.224], ["C", 0.1667, 0.1667, 0.224], ["C", 0.3333, 0.5, 0.224], ["C", 0.5, 0.8333, 0.224], ["C", 0.5, 0.3333, 0.224], ["C", 0.6667, 0.6667, 0.224], ["C", 0.8333, 0.0, 0.224], ["C", 0.6667, 0.1667, 0.224], ["C", 0.8333, 0.5, 0.224], ["C", 0.0, 0.8333, 0.224], ["C", 0.0, 0.3333, 0.224], ["H", 0.1667, 0.6667, 0.2464], ["H", 0.3333, 0.0, 0.2464], ["H", 0.1667, 0.1667, 0.2464], ["H", 0.3333, 0.5, 0.2464], ["H", 0.5, 0.8333, 0.2464], ["H", 0.5, 0.3333, 0.2464], ["H", 0.6667, 0.6667, 0.2464], ["H", 0.8333, 0.0, 0.2464], ["H", 0.6667, 0.1667, 0.2464], ["H", 0.8333, 0.5, 0.2464], ["H", 0.0, 0.8333, 0.2464], ["H", 0.0, 0.3333, 0.2464], ["Sr", 0.5716, 0.5752, 0.7584], ["O", 0.176, 0.8531, 0.9637], ["Nd", 0.1029, 0.4617, 0.9312], ["O", 0.3701, 0.9904, 0.8602], ["O", 0.9993, 0.4997, 0.6083], ["O", 0.3799, 0.4896, 0.7962], ["Nd", 0.2493, 0.8166, 0.7033], ["O", 0.3711, 0.8893, 0.7484], ["O", 0.0435, 0.9752, 0.794], ["O", 0.6367, 0.3427, 0.6079], ["O", 0.8677, 0.2156, 0.8957], ["O", 0.3731, 0.6696, 0.6076], ["O", 0.2569, 0.6806, 0.9087], ["O", 0.8446, 0.162, 0.9647], ["O", 0.4176, 0.2031, 0.7885], ["Sr", 0.8204, 0.4701, 0.6407], ["Sr", 0.8531, 0.6509, 0.7077], ["O", 0.0628, 0.8462, 0.7321], ["O", 0.5027, 0.7919, 0.8428], ["O", 0.3295, 0.199, 0.6085], ["Sr", 0.561, 0.5441, 0.6234], ["O", 0.4878, 0.4963, 0.9646], ["O", 0.0177, 0.0189, 0.6087], ["O", 0.0118, 0.0083, 0.9653], ["O", 0.4118, 0.4066, 0.6654], ["Sr", 0.2388, 0.724, 0.8579], ["O", 0.6746, 0.2584, 0.6676], ["Nd", 0.8382, 0.9784, 0.9322], ["O", 0.3442, 0.0521, 0.6934], ["O", 0.6772, 0.4423, 0.7353], ["Nd", 0.4443, 0.2302, 0.8699], ["O", 0.7237, 0.647, 0.6648], ["Sr", 0.1354, 0.3975, 0.7208], ["O", 0.0438, 0.5322, 0.7541], ["O", 0.8257, 0.6637, 0.965], ["O", 0.6619, 0.2515, 0.8461], ["Sr", 0.7689, 0.727, 0.8648], ["Sr", 0.1234, 0.937, 0.8407], ["Sr", 0.6235, 0.9346, 0.636], ["O", 0.1137, 0.4087, 0.6686], ["O", 0.592, 0.9356, 0.9106], ["Sr", 0.4576, 0.0041, 0.803], ["O", 0.6778, 0.8052, 0.6071], ["O", 0.9815, 0.6958, 0.8631], ["O", 0.4916, 0.9919, 0.6075], ["O", 0.1985, 0.7914, 0.8069], ["O", 0.1038, 0.4435, 0.8552], ["O", 0.7186, 0.7262, 0.9131], ["Nd", 0.2198, 0.2402, 0.7928], ["O", 0.3807, 0.5969, 0.73], ["O", 0.8224, 0.1566, 0.6118], ["Sr", 0.8088, 0.3145, 0.7542], ["O", 0.165, 0.3353, 0.9656], ["Sr", 0.9611, 0.0144, 0.7207], ["Nd", 0.512, 0.6422, 0.6902], ["O", 0.0476, 0.6969, 0.6707], ["Sr", 0.3581, 0.9294, 0.9272], ["Nd", 0.1922, 0.6179, 0.6387], ["O", 0.2504, 0.3622, 0.9073], ["Nd", 0.2411, 0.1955, 0.9401], ["Sr", 0.6179, 0.9561, 0.7351], ["Nd", 0.6413, 0.011, 0.865], ["Sr", 0.9955, 0.749, 0.9278], ["Nd", 0.1785, 0.24, 0.6441], ["O", 0.5748, 0.4811, 0.8574], ["Nd", 0.8849, 0.4353, 0.8676], ["O", 0.3248, 0.6606, 0.9652], ["O", 0.158, 0.8262, 0.6113], ["Nd", 0.0074, 0.7442, 0.7777], ["O", 0.685, 0.0495, 0.7805], ["O", 0.2436, 0.2164, 0.8433], ["Sr", 0.8693, 0.2111, 0.6697], ["O", 0.8501, 0.9865, 0.8512], ["O", 0.1832, 0.3683, 0.6072], ["O", 0.5084, 0.012, 0.9653], ["Sr", 0.4532, 0.1282, 0.6395], ["O", 0.8566, 0.1808, 0.7203], ["Sr", 0.7896, 0.9154, 0.8028], ["Sr", 0.5292, 0.3072, 0.696], ["Sr", 0.3765, 0.5219, 0.8464], ["Nd", 0.0595, 0.2073, 0.8735], ["Sr", 0.2962, 0.0738, 0.7444], ["Sr", 0.6172, 0.4165, 0.8122], ["O", 0.8225, 0.6539, 0.6077], ["O", 0.9789, 0.041, 0.6695], ["O", 0.9978, 0.5092, 0.966], ["Sr", 0.6933, 0.1991, 0.934], ["O", 0.4213, 0.7833, 0.6725], ["O", 0.848, 0.4786, 0.9123], ["Nd", 0.6525, 0.4873, 0.933], ["O", 0.7074, 0.7829, 0.7243], ["O", 0.7686, 0.6647, 0.7946], ["O", 0.4596, 0.2113, 0.9174], ["O", 0.1781, 0.2189, 0.7441], ["Nd", 0.4808, 0.6939, 0.9303], ["O", 0.0664, 0.0278, 0.9073], ["Nd", 0.9593, 0.8388, 0.6412], ["O", 0.6591, 0.8308, 0.9652], ["O", 0.6629, 0.3444, 0.9673], ["Sr", 0.2826, 0.6522, 0.7745]]}, "structure_after_r2scan": {"lattice_angstrom": [[9.228, 5.328, 0.0], [-9.228, 5.328, 0.0], [0.0, 0.0, 47.777]], "sites_fractional": [["Si", 0.0007, 0.4988, 0.5741], ["Si", 0.1662, 0.8335, 0.5766], ["Si", 0.0013, 0.0018, 0.5754], ["Si", 0.165, 0.336, 0.5744], ["Si", 0.3402, 0.672, 0.5742], ["Si", 0.3284, 0.169, 0.5743], ["Si", 0.4973, 0.4983, 0.5621], ["Si", 0.67, 0.83, 0.5742], ["Si", 0.4981, 0.0017, 0.5733], ["Si", 0.6645, 0.3336, 0.574], ["Si", 0.836, 0.6631, 0.5734], ["Si", 0.8291, 0.163, 0.5779], ["C", 0.1697, 0.6681, 0.5618], ["C", 0.3302, 0.0015, 0.5613], ["C", 0.1647, 0.1693, 0.5609], ["C", 0.3316, 0.5016, 0.5598], ["C", 0.5043, 0.8358, 0.5607], ["C", 0.4976, 0.3311, 0.5594], ["C", 0.6682, 0.6641, 0.5595], ["C", 0.8336, 0.9995, 0.562], ["C", 0.6667, 0.1681, 0.5614], ["C", 0.8336, 0.4977, 0.5604], ["C", 0.0001, 0.8335, 0.5615], ["C", 0.9969, 0.3304, 0.5616], ["Si", 0.1674, 0.6678, 0.5218], ["Si", 0.3315, 0.9996, 0.5217], ["Si", 0.1651, 0.1662, 0.5214], ["Si", 0.3313, 0.5001, 0.5197], ["Si", 0.501, 0.8346, 0.5213], ["Si", 0.4995, 0.3312, 0.5196], ["Si", 0.6684, 0.6676, 0.5196], ["Si", 0.8334, 0.0008, 0.522], ["Si", 0.6679, 0.1672, 0.5218], ["Si", 0.834, 0.4992, 0.5211], ["Si", 0.0007, 0.8334, 0.5217], ["Si", 0.9983, 0.3313, 0.5219], ["C", 0.1667, 0.5, 0.5078], ["C", 0.3333, 0.8333, 0.5078], ["C", 0.1667, 1.0, 0.5078], ["C", 0.3333, 0.3333, 0.5078], ["C", 0.5, 0.6667, 0.5078], ["C", 0.5, 0.1667, 0.5078], ["C", 0.6667, 0.5, 0.5078], ["C", 0.8333, 0.8333, 0.5078], ["C", 0.6667, 1.0, 0.5078], ["C", 0.8333, 0.3333, 0.5078], ["C", 0.0, 0.6667, 0.5078], ["C", 0.0, 0.1667, 0.5078], ["Si", 0.1667, 0.5, 0.4682], ["Si", 0.3333, 0.8333, 0.4682], ["Si", 0.1667, 1.0, 0.4682], ["Si", 0.3333, 0.3333, 0.4682], ["Si", 0.5, 0.6667, 0.4682], ["Si", 0.5, 0.1667, 0.4682], ["Si", 0.6667, 0.5, 0.4682], ["Si", 0.8333, 0.8333, 0.4682], ["Si", 0.6667, 1.0, 0.4682], ["Si", 0.8333, 0.3333, 0.4682], ["Si", 0.0, 0.6667, 0.4682], ["Si", 0.0, 0.1667, 0.4682], ["C", 0.1667, 0.6667, 0.455], ["C", 0.3333, 0.0, 0.455], ["C", 0.1667, 0.1667, 0.455], ["C", 0.3333, 0.5, 0.455], ["C", 0.5, 0.8333, 0.455], ["C", 0.5, 0.3333, 0.455], ["C", 0.6667, 0.6667, 0.455], ["C", 0.8333, 0.0, 0.455], ["C", 0.6667, 0.1667, 0.455], ["C", 0.8333, 0.5, 0.455], ["C", 0.0, 0.8333, 0.455], ["C", 0.0, 0.3333, 0.455], ["Si", 0.1667, 0.6667, 0.4155], ["Si", 0.3333, 0.0, 0.4155], ["Si", 0.1667, 0.1667, 0.4155], ["Si", 0.3333, 0.5, 0.4155], ["Si", 0.5, 0.8333, 0.4155], ["Si", 0.5, 0.3333, 0.4155], ["Si", 0.6667, 0.6667, 0.4155], ["Si", 0.8333, 0.0, 0.4155], ["Si", 0.6667, 0.1667, 0.4155], ["Si", 0.8333, 0.5, 0.4155], ["Si", 0.0, 0.8333, 0.4155], ["Si", 0.0, 0.3333, 0.4155], ["C", 1.0, 0.5, 0.4024], ["C", 0.1667, 0.8333, 0.4024], ["C", 0.0, 0.0, 0.4024], ["C", 0.1667, 0.3333, 0.4024], ["C", 0.3333, 0.6667, 0.4024], ["C", 0.3333, 0.1667, 0.4024], ["C", 0.5, 0.5, 0.4024], ["C", 0.6667, 0.8333, 0.4024], ["C", 0.5, 1.0, 0.4024], ["C", 0.6667, 0.3333, 0.4024], ["C", 0.8333, 0.6667, 0.4024], ["C", 0.8333, 0.1667, 0.4024], ["Si", 1.0, 0.5, 0.3628], ["Si", 0.1667, 0.8333, 0.3628], ["Si", 0.0, 0.0, 0.3628], ["Si", 0.1667, 0.3333, 0.3628], ["Si", 0.3333, 0.6667, 0.3628], ["Si", 0.3333, 0.1667, 0.3628], ["Si", 0.5, 0.5, 0.3628], ["Si", 0.6667, 0.8333, 0.3628], ["Si", 0.5, 1.0, 0.3628], ["Si", 0.6667, 0.3333, 0.3628], ["Si", 0.8333, 0.6667, 0.3628], ["Si", 0.8333, 0.1667, 0.3628], ["C", 0.1667, 0.6667, 0.3496], ["C", 0.3333, 0.0, 0.3496], ["C", 0.1667, 0.1667, 0.3496], ["C", 0.3333, 0.5, 0.3496], ["C", 0.5, 0.8333, 0.3496], ["C", 0.5, 0.3333, 0.3496], ["C", 0.6667, 0.6667, 0.3496], ["C", 0.8333, 0.0, 0.3496], ["C", 0.6667, 0.1667, 0.3496], ["C", 0.8333, 0.5, 0.3496], ["C", 0.0, 0.8333, 0.3496], ["C", 0.0, 0.3333, 0.3496], ["H", 0.1667, 0.6667, 0.3272], ["H", 0.3333, 0.0, 0.3272], ["H", 0.1667, 0.1667, 0.3272], ["H", 0.3333, 0.5, 0.3272], ["H", 0.5, 0.8333, 0.3272], ["H", 0.5, 0.3333, 0.3272], ["H", 0.6667, 0.6667, 0.3272], ["H", 0.8333, 0.0, 0.3272], ["H", 0.6667, 0.1667, 0.3272], ["H", 0.8333, 0.5, 0.3272], ["H", 0.0, 0.8333, 0.3272], ["H", 0.0, 0.3333, 0.3272], ["Si", 0.999, 0.5022, 0.9991], ["Si", 0.1662, 0.8348, 0.9978], ["Si", 0.9973, 0.9951, 0.9994], ["Si", 0.1676, 0.3345, 0.9998], ["Si", 0.3296, 0.6648, 0.9994], ["Si", 0.335, 0.1658, 0.0085], ["Si", 0.4964, 0.5012, 0.9988], ["Si", 0.6644, 0.8313, 0.9997], ["Si", 0.5037, 0.0005, 0.9987], ["Si", 0.6686, 0.3318, 0.0006], ["Si", 0.829, 0.6621, 0.9989], ["Si", 0.8371, 0.1643, 0.9981], ["C", 0.1661, 0.6691, 0.0125], ["C", 0.3344, 0.9983, 0.013], ["C", 0.1655, 0.1649, 0.0129], ["C", 0.3322, 0.4995, 0.0131], ["C", 0.4982, 0.8321, 0.0126], ["C", 0.5007, 0.3355, 0.0132], ["C", 0.6641, 0.6644, 0.0127], ["C", 0.8332, 0.9979, 0.0127], ["C", 0.6697, 0.1656, 0.0126], ["C", 0.8324, 0.4992, 0.0134], ["C", 0.9985, 0.8304, 0.0122], ["C", 0.0006, 0.3337, 0.0122], ["Si", 0.166, 0.667, 0.052], ["Si", 0.3334, 0.9986, 0.0533], ["Si", 0.1658, 0.1663, 0.0535], ["Si", 0.3332, 0.5006, 0.0524], ["Si", 0.4998, 0.833, 0.0521], ["Si", 0.5008, 0.3347, 0.0535], ["Si", 0.666, 0.6664, 0.0522], ["Si", 0.8327, 0.999, 0.0522], ["Si", 0.6683, 0.1662, 0.0521], ["Si", 0.8339, 0.5001, 0.0524], ["Si", 0.9988, 0.8316, 0.0519], ["Si", 0.9998, 0.3338, 0.052], ["C", 0.1667, 0.5, 0.0658], ["C", 0.3333, 0.8333, 0.0658], ["C", 0.1667, 1.0, 0.0658], ["C", 0.3333, 0.3333, 0.0658], ["C", 0.5, 0.6667, 0.0658], ["C", 0.5, 0.1667, 0.0658], ["C", 0.6667, 0.5, 0.0658], ["C", 0.8333, 0.8333, 0.0658], ["C", 0.6667, 1.0, 0.0658], ["C", 0.8333, 0.3333, 0.0658], ["C", 0.0, 0.6667, 0.0658], ["C", 0.0, 0.1667, 0.0658], ["Si", 0.1667, 0.5, 0.1054], ["Si", 0.3333, 0.8333, 0.1054], ["Si", 0.1667, 1.0, 0.1054], ["Si", 0.3333, 0.3333, 0.1054], ["Si", 0.5, 0.6667, 0.1054], ["Si", 0.5, 0.1667, 0.1054], ["Si", 0.6667, 0.5, 0.1054], ["Si", 0.8333, 0.8333, 0.1054], ["Si", 0.6667, 1.0, 0.1054], ["Si", 0.8333, 0.3333, 0.1054], ["Si", 0.0, 0.6667, 0.1054], ["Si", 0.0, 0.1667, 0.1054], ["C", 0.1667, 0.6667, 0.1186], ["C", 0.3333, 0.0, 0.1186], ["C", 0.1667, 0.1667, 0.1186], ["C", 0.3333, 0.5, 0.1186], ["C", 0.5, 0.8333, 0.1186], ["C", 0.5, 0.3333, 0.1186], ["C", 0.6667, 0.6667, 0.1186], ["C", 0.8333, 0.0, 0.1186], ["C", 0.6667, 0.1667, 0.1186], ["C", 0.8333, 0.5, 0.1186], ["C", 0.0, 0.8333, 0.1186], ["C", 0.0, 0.3333, 0.1186], ["Si", 0.1667, 0.6667, 0.1581], ["Si", 0.3333, 0.0, 0.1581], ["Si", 0.1667, 0.1667, 0.1581], ["Si", 0.3333, 0.5, 0.1581], ["Si", 0.5, 0.8333, 0.1581], ["Si", 0.5, 0.3333, 0.1581], ["Si", 0.6667, 0.6667, 0.1581], ["Si", 0.8333, 0.0, 0.1581], ["Si", 0.6667, 0.1667, 0.1581], ["Si", 0.8333, 0.5, 0.1581], ["Si", 0.0, 0.8333, 0.1581], ["Si", 0.0, 0.3333, 0.1581], ["C", 1.0, 0.5, 0.1712], ["C", 0.1667, 0.8333, 0.1712], ["C", 0.0, 0.0, 0.1712], ["C", 0.1667, 0.3333, 0.1712], ["C", 0.3333, 0.6667, 0.1712], ["C", 0.3333, 0.1667, 0.1712], ["C", 0.5, 0.5, 0.1712], ["C", 0.6667, 0.8333, 0.1712], ["C", 0.5, 1.0, 0.1712], ["C", 0.6667, 0.3333, 0.1712], ["C", 0.8333, 0.6667, 0.1712], ["C", 0.8333, 0.1667, 0.1712], ["Si", 1.0, 0.5, 0.2108], ["Si", 0.1667, 0.8333, 0.2108], ["Si", 0.0, 0.0, 0.2108], ["Si", 0.1667, 0.3333, 0.2108], ["Si", 0.3333, 0.6667, 0.2108], ["Si", 0.3333, 0.1667, 0.2108], ["Si", 0.5, 0.5, 0.2108], ["Si", 0.6667, 0.8333, 0.2108], ["Si", 0.5, 1.0, 0.2108], ["Si", 0.6667, 0.3333, 0.2108], ["Si", 0.8333, 0.6667, 0.2108], ["Si", 0.8333, 0.1667, 0.2108], ["C", 0.1667, 0.6667, 0.224], ["C", 0.3333, 0.0, 0.224], ["C", 0.1667, 0.1667, 0.224], ["C", 0.3333, 0.5, 0.224], ["C", 0.5, 0.8333, 0.224], ["C", 0.5, 0.3333, 0.224], ["C", 0.6667, 0.6667, 0.224], ["C", 0.8333, 0.0, 0.224], ["C", 0.6667, 0.1667, 0.224], ["C", 0.8333, 0.5, 0.224], ["C", 0.0, 0.8333, 0.224], ["C", 0.0, 0.3333, 0.224], ["H", 0.1667, 0.6667, 0.2464], ["H", 0.3333, 0.0, 0.2464], ["H", 0.1667, 0.1667, 0.2464], ["H", 0.3333, 0.5, 0.2464], ["H", 0.5, 0.8333, 0.2464], ["H", 0.5, 0.3333, 0.2464], ["H", 0.6667, 0.6667, 0.2464], ["H", 0.8333, 0.0, 0.2464], ["H", 0.6667, 0.1667, 0.2464], ["H", 0.8333, 0.5, 0.2464], ["H", 0.0, 0.8333, 0.2464], ["H", 0.0, 0.3333, 0.2464], ["Sr", 0.5737, 0.5334, 0.7583], ["O", 0.1783, 0.8553, 0.9639], ["Nd", 0.1102, 0.4428, 0.9331], ["O", 0.3656, 0.956, 0.8645], ["O", 0.0015, 0.4996, 0.608], ["O", 0.3806, 0.4415, 0.7964], ["Nd", 0.247, 0.7707, 0.7027], ["O", 0.3686, 0.8305, 0.7481], ["O", 0.0464, 0.9319, 0.7943], ["O", 0.6399, 0.3411, 0.6075], ["O", 0.8619, 0.1812, 0.8961], ["O", 0.3626, 0.6714, 0.6082], ["O", 0.2606, 0.655, 0.9097], ["O", 0.8467, 0.1564, 0.964], ["O", 0.4158, 0.1512, 0.7901], ["Sr", 0.8225, 0.453, 0.6411], ["Sr", 0.8528, 0.6033, 0.707], ["O", 0.0616, 0.7953, 0.7322], ["O", 0.4991, 0.7683, 0.8403], ["O", 0.3329, 0.1952, 0.6079], ["Sr", 0.5708, 0.532, 0.6233], ["O", 0.489, 0.495, 0.9643], ["O", 0.0165, 0.0097, 0.6095], ["O", 0.0085, 0.0046, 0.9654], ["O", 0.4124, 0.3655, 0.6654], ["Sr", 0.2347, 0.6859, 0.8591], ["O", 0.6846, 0.244, 0.6693], ["Nd", 0.8347, 0.9628, 0.9319], ["O", 0.3594, 0.0061, 0.6959], ["O", 0.6752, 0.3969, 0.7365], ["Nd", 0.4424, 0.1981, 0.8703], ["O", 0.7285, 0.6176, 0.6649], ["Sr", 0.1325, 0.3393, 0.7193], ["O", 0.0353, 0.4837, 0.7546], ["O", 0.8183, 0.6514, 0.9649], ["O", 0.6602, 0.2139, 0.849], ["Sr", 0.769, 0.6919, 0.8662], ["Sr", 0.1268, 0.8991, 0.8405], ["Sr", 0.5548, 0.8747, 0.635], ["O", 0.1006, 0.3553, 0.6677], ["O", 0.5921, 0.9182, 0.9115], ["Sr", 0.4572, 0.945, 0.8029], ["O", 0.6706, 0.797, 0.6074], ["O", 0.9795, 0.6557, 0.8634], ["O", 0.4886, 0.9977, 0.6069], ["O", 0.1967, 0.7486, 0.8068], ["O", 0.0961, 0.4077, 0.8561], ["O", 0.7031, 0.6998, 0.9133], ["Nd", 0.2291, 0.1922, 0.7928], ["O", 0.3778, 0.5333, 0.7298], ["O", 0.8181, 0.1532, 0.6118], ["Sr", 0.8052, 0.2654, 0.7523], ["O", 0.1733, 0.3246, 0.9658], ["Sr", 0.9641, 0.9674, 0.719], ["Nd", 0.5094, 0.5931, 0.6903], ["O", 0.0537, 0.6571, 0.6694], ["Sr", 0.3554, 0.9086, 0.9265], ["Nd", 0.1792, 0.5588, 0.6396], ["O", 0.2226, 0.3253, 0.9077], ["Nd", 0.2249, 0.1685, 0.9386], ["Sr", 0.6172, 0.9085, 0.734], ["Nd", 0.6401, 0.981, 0.8657], ["Sr", 0.993, 0.7059, 0.9312], ["Nd", 0.1778, 0.2118, 0.642], ["O", 0.5719, 0.446, 0.8568], ["Nd", 0.8798, 0.3969, 0.8695], ["O", 0.321, 0.6524, 0.9654], ["O", 0.1582, 0.8303, 0.6107], ["Nd", 0.0059, 0.6999, 0.7778], ["O", 0.6872, 0.0067, 0.7792], ["O", 0.2417, 0.1795, 0.8444], ["Sr", 0.8556, 0.1594, 0.6657], ["O", 0.8442, 0.9546, 0.8518], ["O", 0.1822, 0.3642, 0.6083], ["O", 0.5029, 0.0051, 0.9652], ["Sr", 0.4695, 0.1418, 0.6387], ["O", 0.8523, 0.1271, 0.7179], ["Sr", 0.7943, 0.8785, 0.8031], ["Sr", 0.5211, 0.2623, 0.6985], ["Sr", 0.375, 0.4874, 0.8451], ["Nd", 0.0525, 0.1752, 0.873], ["Sr", 0.2929, 0.0154, 0.7459], ["Sr", 0.6165, 0.3752, 0.8123], ["O", 0.8233, 0.6492, 0.6074], ["O", 0.0101, 0.013, 0.6693], ["O", 0.0004, 0.5105, 0.9652], ["Sr", 0.6898, 0.1845, 0.934], ["O", 0.3976, 0.7134, 0.673], ["O", 0.8322, 0.4474, 0.9126], ["Nd", 0.6427, 0.4686, 0.9336], ["O", 0.7034, 0.7345, 0.7233], ["O", 0.7726, 0.6237, 0.7946], ["O", 0.4491, 0.2014, 0.9177], ["O", 0.1786, 0.1671, 0.7447], ["Nd", 0.4864, 0.687, 0.9324], ["O", 0.0527, 0.0068, 0.9077], ["Nd", 0.9748, 0.819, 0.6396], ["O", 0.6607, 0.8282, 0.9655], ["O", 0.6574, 0.3313, 0.9672], ["Sr", 0.2742, 0.5972, 0.7733]]}, "definitions": "The barrier for holes is the channel's valence edge less the insulator's, and that for electrons is the insulator's conduction edge less the channel's. By our own rule, the glass's valence edge passes over one filled level for every 20 anions, which in oxides usually puts it 0.2 to 0.7 eV under the highest, and with nitrogen can put it further. Its conduction edge passes over up to as many empty levels that are spread over fewer than ten atoms.", "run_times": ["r²SCAN and HSE06 on the channel's crystal in our DFT code (8 atoms): 8 s on 16 vCPUs (Intel Xeon).", "melt, quench and vibrations of the glass with PET-MAD, 6 runs (99 atoms): 884 to 2,202 s each on 4 vCPUs (AMD EPYC, Intel Xeon).", "r²SCAN relaxation of the glass in our DFT code, 6 runs (99 atoms): 214 to 809 s each on 16 vCPUs (Intel Xeon).", "levels of the glass in our DFT code, once with HSE06 and twice with dielectric-dependent PBE0, 6 runs (99 atoms): 488 to 897 s each on 16 vCPUs (Intel Xeon).", "melt and quench of the insulator on the channel with PET-MAD, 10 runs (268 atoms): 510 to 2,412 s each on 16 vCPUs (AMD EPYC, Intel Xeon).", "r²SCAN relaxation of the stack in our DFT code, 10 runs (364 atoms): 278 to 794 s each on 16 vCPUs (Intel Xeon)."]}